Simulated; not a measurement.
{"formula": "Ba2Pd2Bi3", "space_group": "Cmcm", "property": "orbital make-up of the electronic states", "method": {"name": "r²SCAN+rVV10, with Löwdin's projections of the states", "program": "our DFT code", "known_error": "In our tests on 61 crystals, our DFT code and VASP agreed within 0.05 eV on a centre and 1 point on a share nine times in ten, but another choice of orbitals often changes a share by 10 to 60% of itself, and typically moves a centre by 0.1 eV, or by 0.3 for an early metal's d and 0.7 for a metal's p."}, "notes": ["Our DFT code projects the states on free atoms' orbitals, made orthogonal by Löwdin's method, and our own script averages over energy, so counts and shares are approximate.", "A shell's centre is the mean energy of the middle 80% of its filled states, over all its element's atoms, and its marks are the means around their 10% and 90% points. Its count includes its share of the bonds, so a formally empty shell has one too.", "Energies are from the Fermi level, and states are counted down to −12 eV, or −17 for Ba 5p, Bi 6s and Bi 6p. A shell may have gaps between its marks, so its centre is a mean and needn't be a level. Weight in a distant band can pull a mark far out, and the centre too.", "Densities of states are of both spins, and are converged to about 5%, except beside narrow peaks and in dips. Those at the Fermi level are averaged over about 0.1 eV, so beside a steep edge they take in its tail.", "The rest of the states lies in shells that aren't named, such as most elements' outer s, or in no orbital, as between the atoms. Most metals' empty p shells aren't projected on, so their neighbours' counts and shares take in part of that weight.", "The empty d shell of Ba is projected on for the shares, and not for the counts.", "The d shell of Ba is wide enough to take in part of the neighbours' states, so its weight at the Fermi level can be too high.", "These states are calculated without spin–orbit coupling, which would split Ba 5p and Bi 6p."], "values": {"filled_shells": {"Ba 5p": {"electrons_per_atom": 6.0, "centre_eV": -13.69, "lower_mark_eV": -14.2, "upper_mark_eV": -12.7}, "Pd 4d": {"electrons_per_atom": 9.5, "centre_eV": -2.52, "lower_mark_eV": -3.7, "upper_mark_eV": -1.3}, "Bi 6s": {"electrons_per_atom": 1.8, "centre_eV": -10.78, "lower_mark_eV": -12.1, "upper_mark_eV": -7.3}, "Bi 6p": {"electrons_per_atom": 3.8, "centre_eV": -2.43, "lower_mark_eV": -4.8, "upper_mark_eV": -0.6}}, "states_at_the_fermi_level_per_eV_per_atom": 0.37, "mean_states_per_eV_per_atom_in_ranges_from_the_fermi_level": {"−1.5 to 0 eV": 0.64, "−0.3 to 0 eV": 0.47, "0 to 0.3 eV": 0.34, "0 to 1.5 eV": 0.43}, "shares_at_the_fermi_level_percent": {"Bi 6p": 44, "Ba 5d": 23, "Pd 4d": 22, "Bi 6s": 2, "the rest": 8}, "states_at_the_fermi_level_per_eV_per_atom_of_its_element": {"Ba 5d": 0.3, "Pd 4d": 0.29, "Bi 6s": 0.022, "Bi 6p": 0.38}}, "structure": {"cell": {"a": 5.114, "b": 21.404, "c": 7.532}, "sites": [["Ba", "4c", 0, 0.0404, 0.25], ["Ba", "4c", 0, 0.8364, 0.25], ["Pd", "8f", 0, 0.2944, 0.5544], ["Bi", "4c", 0, 0.2168, 0.25], ["Bi", "8f", 0, 0.4241, 0.0444]], "relaxed_in": "r²SCAN+rVV10", "starting_structure": "a calculated one from the Alexandria database"}, "ground_state": {"method": "r²SCAN+rVV10", "program": "our DFT code", "energy_above_hull_meV_per_atom": 98, "magnetic_order": "none"}, "notes_on_the_results": {"notes": ["Within 1.5 eV of the Fermi level the density of states, per eV and atom and averaged over about 0.1 eV, is highest (0.95) at −0.75 eV. Within 1.5 eV of the Fermi level it is lowest (0.18) at the upper end of that range."]}, "run_times": {"this_property": ["Our DFT code, r²SCAN+rVV10 single point with density of states, 2 runs (14 atoms, 245 k-points, 1,521-point k-mesh for the density of states): 2.5 to 4.5 min each on 16 vCPUs (Intel Xeon).", "Of these, the runs added for the analysis of the shells (methods run: r²SCAN+rVV10) used 72 vCPU-minutes.", "Of these, the runs added for the analysis of the Fermi level (methods run: r²SCAN+rVV10) used 40 vCPU-minutes.", "A calculation may also rest on runs that weren't added for it."]}}